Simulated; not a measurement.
{"formula": "Rb2TeSe2", "space_group": "Cmc2_1", "property": "band gap", "method": {"name": "HSE06, without phonons or spin–orbit coupling, but for the values that name the coupling", "program": "dft", "known_error": "In our tests on 150 semiconductors to which it gave 1 to 4 eV, HSE06 missed the measured gap by 0.3 eV on average, and was up to about 1 eV too narrow in ionic ones."}, "notes": ["HSE06's band edges were sought on its k-mesh, at points where the ground state's bands lie at or near their edges, and where its own levels pointed to a narrower gap. So a place that symmetry doesn't fix is usually taken from those bands, and is only rough.", "The change that spin–orbit coupling makes to the gap is from HSE06 made self-consistent with it.", "In our tests on 16 gaps under 4 eV, HSE06 with the coupling was 0.2 eV narrower than measured on average, and it can be 1 eV narrower in an ionic crystal.", "Coordinates of k are in the reciprocal axes of the conventional cell."], "structure": {"cell": {"a": 7.917, "b": 10.927, "c": 7.972}, "sites": [["Rb", "4a", 0, 0.0767, 0], ["Rb", "4a", 0, 0.3996, 0.2], ["Te", "4a", 0, 0.279, 0.6419], ["Se", "8b", 0.2544, 0.1609, 0.3386]], "relaxed_in": "r²SCAN+rVV10", "starting_structure": "a calculated one from the Materials Cloud three-dimensional crystals database, as copied in the data set Massive Atomic Diversity"}, "values": {"band_gap_eV": 1.47, "gap_type": "indirect", "valence_top_at": "near k = (0, 1, 0.25)", "conduction_bottom_at": "near k = (0, 0.53, 0)", "least_direct_gap_eV": 1.54, "least_direct_gap_at": "zone-boundary point k = (0, 1, 0)", "band_gap_with_spin_orbit_eV": 1.42, "least_direct_gap_with_spin_orbit_eV": 1.49}, "ground_state": {"method": "r²SCAN+rVV10", "program": "dft", "energy_above_hull_meV_per_atom": 0, "band_gap_eV": 1.03, "band_gap_with_spin_orbit_eV": 0.98, "magnetic_order": "none"}, "run_times": {"this_property": ["HSE06 single point with band energies, 2 runs (10 atoms): 61 s (3×3×3 k-mesh, bands at 3 k-points) and 62 s (48 k-points, bands at 6 k-points) on 16 vCPUs.", "HSE06+SOC single point with band energies (10 atoms, 3×3×3 k-mesh, bands at 3 k-points): 9.6 min on 32 vCPUs (Intel Xeon).", "Together these used 5.7 vCPU-hours."]}}